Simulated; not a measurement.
{"film": "amorphous In–Ga–Zn oxide (In:Ga:Zn = 4:1:1)", "defect": "one added H", "method": "Plane-wave PAW DFT in VASP 6.6.1, with the potentials In_d, Ga_d_GW, Zn, O and H, at 450 eV, in a periodic amorphous cell of about 72 metal atoms, made self-consistent at the one k-point (¼, ¼, ¼). Each run begins with a rough one in PBEsol, which in a charged cell gives a BRMIX warning, as it starts from neutral atoms. Every run is a single point at a structure that r²SCAN relaxed in our DFT code, in a cell that a learned potential had quenched. A defect's structure is a minimum from a search about one site. It needn't be the lowest there, nor its charge the stable one. The cell has one defect for about 100 O, and a uniform background cancels any charge. Its O are matched to the perfect film's by the least movement, which also names any vacant site, and a distance from the defect is from the nearest of that site and its H. r²SCAN and LAK are meta-GGAs, and HSE06 is a screened hybrid. A quadrupole coupling, as NMR sees it, is C_Q = eQV_zz/h, where V_zz is the largest principal value in size of the electric field gradient at the nucleus, with the atoms at rest and no spin. η is that tensor's asymmetry, from 0 to 1, and near 1 the sign of C_Q means little. Q is 2.85783 for ²H, −25.58 for ¹⁷O, 772 for ¹¹⁵In, 107 for ⁷¹Ga and 122 for ⁶⁷Zn, in mb (Pyykkö, Mol. Phys. 116, 1328, 2018), the last good to 8%. The cores are frozen, so their polarisation is left out. The atoms described are any H, any hydroxyl's O, the nearest metal to any H on metal and, where electrons are trapped, the nearby metal or pair of metals whose spheres gain most s electrons in r²SCAN. Beside an H, those must also match the metals that hold the electrons in our DFT code. If that leaves no O or no metal, the most changed one is added, which is that within 4 Å whose 1s level the defect moves most, up or down. In, Ga and Zn count as bonded to O within 2.65, 2.35 and 2.5 Å, and to H within 2.45, 2.2 and 2.25, and H to O within 1.3.", "film's_making": "The film is modelled by 7 cubic, periodic and stoichiometric cells of 174 atoms, with no surface and no hydrogen of their own. A learned potential cooled each from a melt, at 10 K/ps from 1,900 to 700 K, at no pressure. 1 more of this film's cells was dropped for beginning to crystallise. r²SCAN relaxed the cells to zero pressure, though a cube keeps a shear stress of about 1 GPa, and aged them: it put a vacancy (neutral, and +2) or a proton at each O, or a hydride beside each metal atom, relaxed, undid that and relaxed again, and kept any form that was over 0.04 eV lower with no O–O or metal–metal bond. A wider search can still find lower ones. A sputtered or ALD film isn't made so, and its structure may differ.", "known_errors": "Against PySCF's r²SCAN with all electrons in 11 small molecules, the gradients at In, Ga and Zn were on average 10 to 12% too small with the usual potentials, and 2 to 4% with semicore ones, which free the next s and p shells. With either they were about 4% too small at O, and 3% too large at H. In four cells of amorphous InGaZnO₄, semicore potentials raised In's by 10%, Ga's by 9% and Zn's by 4%. No value here is corrected for that. In five defects' cells with the usual potentials, a cutoff of 600 eV or four k-points moved an element's in r²SCAN by under 1% on average. No larger cell was tried, and no second code has repeated a film.", "lab_check": "Against seven measured couplings of Zn, Ga and O in crystalline oxides and hydroxides, r²SCAN's median miss was 20%, which misses our bar of 15%, LAK's 20% and HSE06's 18%. r²SCAN's were 20 to 26% too small at three Ga, 43% at the one Zn, and up to 17% too large at three O. With semicore potentials, which we tried afterwards, its median miss was 18%. We found none at In or H, or in a film.", "series": "Quadrupole couplings: added H atoms in amorphous In–Ga–Zn oxide (In:Ga:Zn = 4:1:1)", "cell": {"name": "cell 6, site 86", "atoms_with_no_defect": "In48 Ga12 Zn12 O102", "side_Å": 13.17, "film's_density_g/cm³": 6.37}, "charge": "−1", "hydrogen_is": "H on metal", "atoms_within_4_Å_of_the_defect_or_described_below,_by_their_numbers_in_this_cell,_xyz_in_Å": "H 174: 0.00 0.00 0.00; Zn 62: -0.36 0.94 -1.44; In 45: 1.40 -1.02 0.63; O 152: -1.45 -0.53 -1.98; O 147: 1.61 0.48 2.26; O 111: 2.72 0.74 -0.32; O 102: -2.39 1.71 0.22; O 89: 0.17 -2.30 1.86; O 86: 0.13 2.83 -1.11; O 127: 2.09 -1.93 -1.17; Zn 70: -1.12 -2.40 -1.74; O 163: 1.02 0.97 -3.04; Ga 53: 2.51 1.97 1.09; Ga 52: 0.36 0.94 3.51; O 166: -2.34 -2.86 -0.11; O 115: 1.22 3.07 1.87; In 39: 2.30 2.29 -1.97; Ga 55: -1.21 -3.40 1.31; O 88: -1.03 2.07 3.12; Ga 56: -3.61 1.11 -1.03; O 170: 3.23 -1.58 1.62; Zn 60: -3.58 -1.53 0.75", "about_this_form": ["This form came from a search for H on metal, which usually isn't the lowest at this charge: in r²SCAN a hydroxyl beside a metal–metal bond is often lower.", "The film doesn't go back once this defect is undone, so its changes include a lasting rearrangement."], "nuclei": [{"nucleus": "²H of atom 174", "is": "an H on metal", "neighbours_(and_how_many_O_each_metal_has)": "Zn at 1.75 Å (3 O), In at 1.84 Å (5 O); nearest O at 2.51 and 2.82 Å", "C_Q_MHz": {"r²SCAN": 0.065, "LAK": 0.067, "HSE06": 0.067}, "η": {"r²SCAN": 0.2, "LAK": 0.19, "HSE06": 0.21}}, {"nucleus": "¹⁷O of atom 127", "is": "the most changed O within 4 Å", "neighbours_(and_how_many_O_each_metal_has)": "In at 2.02 Å (5 O), In at 2.13 Å (5 O), In at 2.15 Å (5 O)", "from_the_defect_Å": 3.08, "in_the_perfect_film": "In at 2.00 Å (5 O), In at 2.12 Å (5 O), In at 2.15 Å (6 O)", "moved_from_there_Å": 0.29, "in_the_perfect_film_in_r²SCAN": {"C_Q_MHz": 5.65, "η": 0.3}, "C_Q_MHz": {"r²SCAN": 5.63, "LAK": 5.14, "HSE06": 5.96}, "η": {"r²SCAN": 0.33, "LAK": 0.38, "HSE06": 0.29}}, {"nucleus": "⁶⁷Zn of atom 62", "is": "the nearest metal to an H on metal", "neighbours": "O at 1.90, 1.98 and 2.12 Å; H at 1.75 Å; nearest metal In at 3.04 Å", "from_the_defect_Å": 1.75, "in_the_perfect_film": "O at 1.91, 2.02, 2.02 and 2.06 Å; nearest metal In at 3.04 Å", "moved_from_there_Å": 0.22, "in_the_perfect_film_in_r²SCAN": {"C_Q_MHz": -18.7, "η": 0.73}, "C_Q_MHz": {"r²SCAN": -29.2, "LAK": -29.5, "HSE06": -30.5}, "η": {"r²SCAN": 0.71, "LAK": 0.72, "HSE06": 0.67}}], "other_atoms_within_4_Å": {"columns": "the atom (and its neighbours), its distance from the defect in Å, C_Q in MHz in the perfect film in r²SCAN, the same here in r²SCAN, LAK and HSE06, and η here in r²SCAN", "rows": ["In 45 (5 O and 1 H, was 6 O) 1.84 145 193 192 200 0.87", "O 152 (InZn2) 2.51 5.21 4.88 4.48 5.09 0.27", "O 147 (In2Ga2) 2.82 -3.58 -3.76 -3.60 -3.86 0.46", "O 111 (In3Ga) 2.84 -2.33 -2.81 -2.69 2.95 0.97", "O 102 (In2Ga) 2.95 3.77 3.45 3.32 3.50 0.92", "O 89 (In2Ga) 2.96 5.91 5.94 5.52 6.19 0.30", "O 86 (In3Zn) 3.04 -3.30 -3.62 -3.43 -3.71 0.54", "Zn 70 (4 O) 3.17 23.8 -28.1 -28.4 -30.0 0.36", "O 163 (InGaZn2) 3.35 -3.13 -3.68 -3.52 -3.84 0.81", "Ga 53 (5 O) 3.37 -17.7 -20.7 -20.8 -21.3 0.83", "Ga 52 (4 O) 3.65 16.7 16.1 16.3 16.8 0.87", "O 166 (InGaZn2) 3.69 -3.22 -2.86 -2.76 -2.98 0.97", "O 115 (In2Ga) 3.79 4.44 4.23 4.07 4.32 0.23", "In 39 (7 O) 3.80 -233 -242 -243 -254 0.49", "Ga 55 (4 O) 3.84 17.9 15.8 15.7 16.3 0.88", "O 88 (In2Ga) 3.89 5.28 5.42 5.09 5.63 0.07", "Ga 56 (4 O) 3.92 21.9 22.3 22.5 23.2 0.44", "O 170 (In3) 3.94 4.08 4.03 3.70 4.27 0.53", "Zn 60 (4 O) 3.97 16.5 16.8 17.2 17.0 0.53"]}, "run_times": ["r²SCAN ground state, with core levels and field gradients, in VASP, 2 runs (174 to 175 atoms): 815 to 996 s each on 16 vCPUs (AMD EPYC, Intel Xeon).", "LAK ground state, with core levels and field gradients, in VASP (175 atoms): 885 s on 16 vCPUs (Intel Xeon).", "HSE06 ground state, with core levels and field gradients, in VASP (175 atoms): 4,268 s on 16 vCPUs (AMD EPYC)."]}